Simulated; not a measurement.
{"formula": "WFe2Ni", "space_group": "I-4m2", "property": "Bader charges", "method": {"name": "r²SCAN, with Bader's analysis of the density", "program": "our DFT code", "known_error": "In our tests on over 100 crystals, our DFT code's and VASP's mean charges of an element differed by 0.01 e in the median, and by about 0.3 e at most, in perchlorates, where our DFT code's match a calculation with all the electrons."}, "notes": ["Sites are numbered by element in the order of the structure's list, and are given only where an element's atoms differ by 0.05 e or more.", "A Bader charge is not an oxidation state: in a salt it's usually smaller, and in an alloy it also counts how the atoms share the space.", "Our own script averages the atoms' charges, and gives any maximum of the density on a bond between two like atoms of a non-metal or metalloid to those atoms.", "Electrons between the atoms, as in an electride, count as an atom's unless the density has a maximum there.", "The values leave out spin–orbit coupling.", "The remaining notes are on the crystal's structure and ground state.", "r²SCAN puts the magnetic metals Cr, Fe and Co too low in energy beside many of their compounds, so one that has been made can seem unstable, most of all where that element is among its competing phases.", "r²SCAN can give a metal moments that are too large, or that the real one lacks, and can choose the wrong order."], "structure": {"cell": {"a": 3.701, "c": 7.058}, "sites": [["W", "2a", 0, 0, 0], ["Fe", "2b", 0, 0, 0.5], ["Fe", "2c", 0, 0.5, 0.25], ["Ni", "2d", 0, 0.5, 0.75]], "relaxed_in": "r²SCAN", "starting_structure": "a calculated one from the Alexandria database"}, "values": {"mean_charges_e": {"W": 0.47, "Fe": 0.0, "Ni": -0.47}, "charges_of_unlike_sites_e": {"Fe1": 0.13, "Fe2": -0.12}, "mean_basin_volumes_Å3": {"W": 14.6, "Fe": 11.1, "Ni": 11.7}}, "ground_state": {"method": "r²SCAN", "program": "our DFT code", "energy_above_hull_meV_per_atom": 203, "magnetic_order": "ferromagnetic"}, "run_times": {"this_property": ["Our DFT code, r²SCAN single point with Bader charges (4 atoms, 4,500 k-points, spin-polarised): 2.2 min on 4 vCPUs (Intel Xeon)."]}}